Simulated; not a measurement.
{"property": "adsorption energy", "adsorbate": "SOCl2", "adsorbate_name": "thionyl chloride", "adsorbate_formula": "Cl2OS", "surface": "a free monolayer of MoS₂", "series": ["Adsorption of chlorinating gases on a free monolayer of MoS₂, changing the gas", "Adsorption of compounds of S on a free monolayer of MoS₂, changing the ligands"], "definition": "The energy of the slab with one adsorbate, less those of the relaxed clean slab and the free adsorbate, so that a negative one means binding. It has no zero-point, thermal or spin–orbit term.", "method": "Plane-wave PAW DFT, with a dipole correction and Gaussian smearing of 0.01 eV, extrapolated to none. r²SCAN+rVV10 relaxed the slabs at a cutoff of 570 eV with a shifted 2×2 mesh. rev-vdW-DF2, RPBE-D3, HSE06-D3 and ωB97M-V are self-consistent single points on those structures, at 510 eV (570 for ωB97M-V). D3 is the dftd3 library's, with zero damping for RPBE and Becke–Johnson damping for HSE06. The free adsorbate is in a box, at Γ. The DFT code's cutoffs are the middle of a smooth edge, and its single points have its search for lower electronic states. The slab's runs have no spin, and that with the adsorbate was tested for a magnetic state.", "slab": "The sheet has the bulk crystal's lattice, and one atom is held so that it can't drift. Its cell has 32 S and 16 Mo, and one adsorbate on one side, which is 0.72 per nm².", "search": "The learned potential PET-MAD with D3 and another learned potential proposed poses from 208 starts and 48 further moves. DFT took a few steps in 10 trials, and went on to relax 4. The search was for the whole molecule, and didn't look for its reactions, whose products may lie much lower. Starts were put in contact, so a barrier may lie between the gas and a structure here.", "known_errors": "Against 9 measured energies of hydrocarbons, N₂ and CO on graphite or graphene, r²SCAN+rVV10 passed our check. It missed them by 0.01 eV on average (3% of their mean), and changes between like cases by 0.02 eV (7%). The other methods' errors in the energies were 6% in rev-vdW-DF2 and 6% in RPBE-D3. None of those adsorbates had Cl or S, so this case counts as unchecked. In 76 adsorptions of molecules on silicon and, less often, its oxide and nitride, mostly weak ones, the mean differences from our values corrected to CCSD(T) were 8% (0.05 eV) for r²SCAN+rVV10, 10% for rev-vdW-DF2, 12% for ωB97M-V, 15% for RPBE-D3 and 17% for HSE06-D3. In 70 random cases, two searches that were at least as thorough as this one differed by over 0.05 eV in five (by up to 1.2 eV, or about 50%), and in a sixth only one of them found a minimum with the molecule whole. So a lower structure is missed in a few per cent or more. In 25 cases, 1.3 to 2 times the area moved the energy by 0.02 eV on average (1%), and 0.19 at most. In 27 cases on nine crystalline faces, a slab half as thick again moved it by 0.01 eV on average (1%) and 0.08 at most, but on rutile TiO₂(110) the thickness moved it by up to 0.3 eV (12%).", "adsorption_energy_eV": {"r²SCAN+rVV10": -0.36, "rev-vdW-DF2": -0.35, "RPBE-D3": -0.36, "HSE06-D3": -0.55, "ωB97M-V": -0.41}, "agreement": "The 5 functionals agree on the sign. They span 0.20 eV, or 56% of r²SCAN+rVV10's value.", "in_r²SCAN+rVV10": {"geometry": {"about": "A bond here is a distance within 0.4 Å of the sum of two covalent radii, or 0.3 Å with H.", "binding": "No atom of it is within bonding distance of the surface, and it has no ordinary hydrogen bond.", "pair_that_comes_nearest_to_a_bond_ang": {"adsorbate S to surface S": 3.35}, "height_of_its_lowest_S_over_the_outermost_S_ang": 2.82, "its_most_changed_bonds_free_and_adsorbed_ang": {"S–Cl": [[2.093, 2.102], [2.094, 2.101]], "S–O": [[1.437, 1.437]]}, "largest_move_in_the_slab_but_for_H_ang": {"S": 0.01}, "shortest_distance_to_its_periodic_images_ang": 9.52}, "parts_of_the_energy_eV": {"straining_the_slab": 0.0, "straining_the_adsorbate": 0.0, "joining_the_two_in_those_shapes": -0.36}, "rVV10's_term_within_the_whole_eV": -0.26, "bader_charges_e": {"net_on_the_adsorbate's_atoms": -0.03}, "dipole_of_the_free_adsorbate_debye": 1.26, "shift_of_the_vacuum_level_on_adsorption_eV": 0.34, "vibrations": {"about": "Harmonic and unscaled. The slab is fixed. Modes against the surface are rough, and those under 100 cm⁻¹ aren't listed.", "free_per_cm": [1265, 490, 441, 338, 281, 184], "adsorbed_per_cm": [1263, 473, 433, 334, 277, 181], "change_of_zero_point_energy_on_adsorption_eV": 0.01}, "structure": {"about": "In Å, from the slab's nearest atom, with z along the outward normal.", "cell_ang": [[12.693, 0.0, 0.0], [-6.346, 10.992, 0.0], [0.0, 0.0, 24.0]], "adsorbate": ["S 1.59 0.86 2.82", "O 1.58 -0.35 3.61", "Cl 3.19 2.04 3.48", "Cl 0.01 2.08 3.49"], "nearest_atoms_of_the_slab": ["S 0.00 0.00 0.00", "S 3.18 0.00 0.00", "S 1.59 2.75 0.00", "S 4.77 2.75 0.00", "S -1.58 2.75 0.00", "S 1.59 -2.75 0.00", "Mo 1.59 0.92 -1.55", "S 0.00 5.50 0.01", "S 3.18 5.50 0.00", "S 6.35 0.00 0.00"]}}, "orbital_levels_from_the_vacuum_eV": {"about": "A thin slab's edges differ from a thick crystal's, and may be those of either face. An empty level within 1.2 eV of the vacuum is left out.", "r²SCAN+rVV10": {"clean_slab_over_the_whole_zone": {"highest_filled": -6.16, "lowest_empty": -4.4}, "free_adsorbate": {"highest_filled": -7.91, "lowest_empty": -3.48}, "clean_slab_on_the_mesh": {"highest_filled": -6.19, "lowest_empty": -4.34}, "with_the_adsorbate_on_the_mesh": {"highest_filled": -6.52, "lowest_empty": -4.68, "shares_of_those_on_the_adsorbate": [0.01, 0.0]}}, "HSE06": {"clean_slab_over_the_whole_zone": {"highest_filled": -6.38, "lowest_empty": -4.23}, "free_adsorbate": {"highest_filled": -8.53, "lowest_empty": -3.15}, "clean_slab_on_the_mesh": {"highest_filled": -6.44, "lowest_empty": -4.16}, "with_the_adsorbate_on_the_mesh": {"highest_filled": -6.81, "lowest_empty": -4.53, "shares_of_those_on_the_adsorbate": [0.0, 0.0]}}}, "runs_below": "They are those on the slab with its adsorbate, and any that ran out of memory. The references' had like inputs, and are left out with their warnings. The first steps were stopped after six on purpose, which the DFT code can call a failure.", "run_times": ["relaxations with a learned potential, and not DFT (52 atoms): 18 s on one shared H100.", "search for poses with the learned potential PET-MAD-S 1.6.0 and D3 (52 atoms): 570 s on 16 vCPUs (AMD EPYC).", "r²SCAN+rVV10 first steps from several poses in the DFT code, 3 runs (52 atoms): 217 to 403 s each on 8 vCPUs (AMD EPYC).", "r²SCAN+rVV10 relaxation, 3 runs (52 atoms): 41 to 307 s each on 8 vCPUs (AMD EPYC).", "r²SCAN+rVV10 forces at displaced structures, for vibrations, in the DFT code (52 atoms): 867 s on 8 vCPUs (AMD EPYC).", "r²SCAN+rVV10 single point, 2 runs (52 atoms): 980 to 1,801 s each on 8 vCPUs (Intel Xeon).", "rev-vdW-DF2 and RPBE single points (52 atoms): 51 s on 8 vCPUs (AMD EPYC).", "HSE06 single point (52 atoms): 679 s on 8 vCPUs (AMD EPYC).", "run in the DFT code that needed more memory: 1,649 s on 8 vCPUs (AMD EPYC).", "ωB97M-V single point (52 atoms): 1,459 s on 16 vCPUs (AMD EPYC)."]}